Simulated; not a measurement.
{"series": "dissociative adsorption, as the site changes (reaction: PH₃(g) → PH₂* + H*; crystal: 4H-SiC; face: (000-1) with bilayer steps; cover of the other sites: H)", "what_changes": "the site", "about": "These values are gathered from the members' own records, and the series may have further members that aren't given here. A pair of members is compared in the methods that have both. The methods disagree on it if two put it in opposite orders, each by more than any stated margin, and it's otherwise too close to tell if one is within that margin. Signs are counted likewise. A percentage is null where the mean size is within the margin. Agreement between methods doesn't show that they're right.", "quantities": [{"quantity": "the barrier from the lowest earlier minimum on the surface to the saddle, in eV", "methods_and_checks": ["Plane-wave PAW DFT on slabs in the DFT code, with no zero-point terms. A learned potential proposed the structures, r²SCAN+rVV10 converged them, and any other method is a single point on those. This sort of step missed our check against measurements. Against 3 measured activation energies of hydrides' and HCl's sticking on Si(001) and Ge(001), with zero-point terms added and the lowest of our mechanisms for each, r²SCAN+rVV10 was off by 0.33 eV on average (98% of their mean size), and too low in each. On the same structures the error was 0.26 eV (77%) in HSE06-D3(BJ), 0.21 eV (62%) in rev-vdW-DF2, 0.19 eV (57%) in RPBE. An apparent activation energy of sticking is only a rough measure of the saddle's energy from the gas. RPBE has no dispersion term, so can put a state that dispersion binds, as it does a large adsorbed molecule, far too high. The methods' agreement is therefore also counted without it."], "members": [{"member": "at an atom of a step's edge and a top atom bonded to it (bare Si and bare C)", "r²SCAN+rVV10": 0.61, "HSE06-D3(BJ)": 0.63, "rev-vdW-DF2": 0.56, "RPBE": 0.55, "ωB97M-V": 0.77}, {"member": "at an atom of a step's edge and the lower terrace's nearest (bare Si and bare C)", "r²SCAN+rVV10": 0.19, "HSE06-D3(BJ)": 0.21, "rev-vdW-DF2": 0.2, "RPBE": 0.18}, {"member": "at two neighbouring atoms of a step's edge (bare Si and bare Si)", "note": "Its own record lists a doubt.", "r²SCAN+rVV10": 0.22, "HSE06-D3(BJ)": 0.22, "rev-vdW-DF2": 0.22, "RPBE": 0.3, "ωB97M-V": 0.03}], "agreement": {"margin": 0.03, "all methods but RPBE": {"on_each_member's_sign": {"agree": 2, "disagree": 0, "too_close_to_tell": 1}, "on_each_pair's_order": {"agree": 2, "disagree": 0, "too_close_to_tell": 1}}, "all methods": {"on_each_member's_sign": {"agree": 2, "disagree": 0, "too_close_to_tell": 1}, "on_each_pair's_order": {"agree": 2, "disagree": 0, "too_close_to_tell": 1}}, "HSE06-D3(BJ) against r²SCAN+rVV10": {"on_each_member's_sign": {"agree": 3, "disagree": 0}, "on_each_pair's_order": {"agree": 2, "disagree": 0, "too_close_to_tell": 1}, "mean_difference": 0.0133, "mean_absolute_difference_as_percent_of_the_mean_size": 3.9, "mean_absolute_difference_in_changes_between_members_as_percent_of_their_mean_size": 4.8}, "rev-vdW-DF2 against r²SCAN+rVV10": {"on_each_member's_sign": {"agree": 3, "disagree": 0}, "on_each_pair's_order": {"agree": 2, "disagree": 0, "too_close_to_tell": 1}, "mean_difference": -0.0133, "mean_absolute_difference_as_percent_of_the_mean_size": 5.9, "mean_absolute_difference_in_changes_between_members_as_percent_of_their_mean_size": 14.3}, "ωB97M-V against r²SCAN+rVV10": {"on_each_member's_sign": {"agree": 1, "disagree": 0, "too_close_to_tell": 1}, "on_each_pair's_order": {"agree": 1, "disagree": 0}, "mean_difference": -0.015, "mean_absolute_difference_as_percent_of_the_mean_size": 42.2, "mean_absolute_difference_in_changes_between_members_as_percent_of_their_mean_size": 89.7}, "RPBE against r²SCAN+rVV10": {"on_each_member's_sign": {"agree": 3, "disagree": 0}, "on_each_pair's_order": {"agree": 2, "disagree": 0, "too_close_to_tell": 1}, "mean_difference": 0.00333, "mean_absolute_difference_as_percent_of_the_mean_size": 14.7, "mean_absolute_difference_in_changes_between_members_as_percent_of_their_mean_size": 33.3}}}, {"quantity": "the largest rise on the whole way from the reactants to the products, any desorption included, in eV", "methods_and_checks": ["Plane-wave PAW DFT on slabs in the DFT code, with no zero-point terms. A learned potential proposed the structures, r²SCAN+rVV10 converged them, and any other method is a single point on those. This sort of step missed our check against measurements. Against 3 measured activation energies of hydrides' and HCl's sticking on Si(001) and Ge(001), with zero-point terms added and the lowest of our mechanisms for each, r²SCAN+rVV10 was off by 0.33 eV on average (98% of their mean size), and too low in each. On the same structures the error was 0.26 eV (77%) in HSE06-D3(BJ), 0.21 eV (62%) in rev-vdW-DF2, 0.19 eV (57%) in RPBE. An apparent activation energy of sticking is only a rough measure of the saddle's energy from the gas. RPBE has no dispersion term, so can put a state that dispersion binds, as it does a large adsorbed molecule, far too high. The methods' agreement is therefore also counted without it."], "members": [{"member": "at an atom of a step's edge and a top atom bonded to it (bare Si and bare C)", "r²SCAN+rVV10": 0.61, "HSE06-D3(BJ)": 0.63, "rev-vdW-DF2": 0.56, "RPBE": 0.55, "ωB97M-V": 0.77}, {"member": "at an atom of a step's edge and the lower terrace's nearest (bare Si and bare C)", "r²SCAN+rVV10": 0.19, "HSE06-D3(BJ)": 0.21, "rev-vdW-DF2": 0.2, "RPBE": 0.18}, {"member": "at two neighbouring atoms of a step's edge (bare Si and bare Si)", "note": "Its own record lists a doubt.", "r²SCAN+rVV10": 0.22, "HSE06-D3(BJ)": 0.22, "rev-vdW-DF2": 0.22, "RPBE": 0.3, "ωB97M-V": 0.03}], "agreement": {"margin": 0.03, "all methods but RPBE": {"on_each_member's_sign": {"agree": 2, "disagree": 0, "too_close_to_tell": 1}, "on_each_pair's_order": {"agree": 2, "disagree": 0, "too_close_to_tell": 1}}, "all methods": {"on_each_member's_sign": {"agree": 2, "disagree": 0, "too_close_to_tell": 1}, "on_each_pair's_order": {"agree": 2, "disagree": 0, "too_close_to_tell": 1}}, "HSE06-D3(BJ) against r²SCAN+rVV10": {"on_each_member's_sign": {"agree": 3, "disagree": 0}, "on_each_pair's_order": {"agree": 2, "disagree": 0, "too_close_to_tell": 1}, "mean_difference": 0.0133, "mean_absolute_difference_as_percent_of_the_mean_size": 3.9, "mean_absolute_difference_in_changes_between_members_as_percent_of_their_mean_size": 4.8}, "rev-vdW-DF2 against r²SCAN+rVV10": {"on_each_member's_sign": {"agree": 3, "disagree": 0}, "on_each_pair's_order": {"agree": 2, "disagree": 0, "too_close_to_tell": 1}, "mean_difference": -0.0133, "mean_absolute_difference_as_percent_of_the_mean_size": 5.9, "mean_absolute_difference_in_changes_between_members_as_percent_of_their_mean_size": 14.3}, "ωB97M-V against r²SCAN+rVV10": {"on_each_member's_sign": {"agree": 1, "disagree": 0, "too_close_to_tell": 1}, "on_each_pair's_order": {"agree": 1, "disagree": 0}, "mean_difference": -0.015, "mean_absolute_difference_as_percent_of_the_mean_size": 42.2, "mean_absolute_difference_in_changes_between_members_as_percent_of_their_mean_size": 89.7}, "RPBE against r²SCAN+rVV10": {"on_each_member's_sign": {"agree": 3, "disagree": 0}, "on_each_pair's_order": {"agree": 2, "disagree": 0, "too_close_to_tell": 1}, "mean_difference": 0.00333, "mean_absolute_difference_as_percent_of_the_mean_size": 14.7, "mean_absolute_difference_in_changes_between_members_as_percent_of_their_mean_size": 33.3}}}, {"quantity": "the saddle's energy from the gas, in eV", "methods_and_checks": ["Plane-wave PAW DFT on slabs in the DFT code, with no zero-point terms. A learned potential proposed the structures, r²SCAN+rVV10 converged them, and any other method is a single point on those. This sort of step missed our check against measurements. Against 3 measured activation energies of hydrides' and HCl's sticking on Si(001) and Ge(001), with zero-point terms added and the lowest of our mechanisms for each, r²SCAN+rVV10 was off by 0.33 eV on average (98% of their mean size), and too low in each. On the same structures the error was 0.26 eV (77%) in HSE06-D3(BJ), 0.21 eV (62%) in rev-vdW-DF2, 0.19 eV (57%) in RPBE. An apparent activation energy of sticking is only a rough measure of the saddle's energy from the gas. RPBE has no dispersion term, so can put a state that dispersion binds, as it does a large adsorbed molecule, far too high. The methods' agreement is therefore also counted without it."], "members": [{"member": "at an atom of a step's edge and a top atom bonded to it (bare Si and bare C)", "r²SCAN+rVV10": -0.22, "HSE06-D3(BJ)": -0.37, "rev-vdW-DF2": -0.16, "RPBE": 0.41, "ωB97M-V": -0.02}, {"member": "at an atom of a step's edge and the lower terrace's nearest (bare Si and bare C)", "r²SCAN+rVV10": -1.11, "HSE06-D3(BJ)": -1.46, "rev-vdW-DF2": -1.14, "RPBE": -0.49}, {"member": "at two neighbouring atoms of a step's edge (bare Si and bare Si)", "note": "Its own record lists a doubt. The program warned of one of its states in RPBE.", "r²SCAN+rVV10": -0.38, "HSE06-D3(BJ)": -0.64, "rev-vdW-DF2": -0.54, "RPBE": 0.12, "ωB97M-V": -0.61}], "agreement": {"margin": 0.03, "all methods but RPBE": {"on_each_member's_sign": {"agree": 2, "disagree": 0, "too_close_to_tell": 1}, "on_each_pair's_order": {"agree": 3, "disagree": 0}}, "all methods": {"on_each_member's_sign": {"agree": 1, "disagree": 2}, "on_each_pair's_order": {"agree": 3, "disagree": 0}}, "HSE06-D3(BJ) against r²SCAN+rVV10": {"on_each_member's_sign": {"agree": 3, "disagree": 0}, "on_each_pair's_order": {"agree": 3, "disagree": 0}, "mean_difference": -0.253, "mean_absolute_difference_as_percent_of_the_mean_size": 44.4, "mean_absolute_difference_in_changes_between_members_as_percent_of_their_mean_size": 22.5}, "rev-vdW-DF2 against r²SCAN+rVV10": {"on_each_member's_sign": {"agree": 3, "disagree": 0}, "on_each_pair's_order": {"agree": 3, "disagree": 0}, "mean_difference": -0.0433, "mean_absolute_difference_as_percent_of_the_mean_size": 14.6, "mean_absolute_difference_in_changes_between_members_as_percent_of_their_mean_size": 24.7}, "ωB97M-V against r²SCAN+rVV10": {"on_each_member's_sign": {"agree": 1, "disagree": 0, "too_close_to_tell": 1}, "on_each_pair's_order": {"agree": 1, "disagree": 0}, "mean_difference": -0.015, "mean_absolute_difference_as_percent_of_the_mean_size": 71.7, "mean_absolute_difference_in_changes_between_members_as_percent_of_their_mean_size": 268.8}, "RPBE against r²SCAN+rVV10": {"on_each_member's_sign": {"agree": 1, "disagree": 2}, "on_each_pair's_order": {"agree": 3, "disagree": 0}, "mean_difference": 0.583, "mean_absolute_difference_as_percent_of_the_mean_size": 102.3, "mean_absolute_difference_in_changes_between_members_as_percent_of_their_mean_size": 14.6}}}, {"quantity": "the adsorption energy, in eV", "methods_and_checks": ["Plane-wave PAW DFT on slabs in the DFT code, with no zero-point terms. A learned potential proposed the structures, r²SCAN+rVV10 converged them, and any other method is a single point on those. This sort of step missed our check against measurements. Against 3 measured activation energies of hydrides' and HCl's sticking on Si(001) and Ge(001), with zero-point terms added and the lowest of our mechanisms for each, r²SCAN+rVV10 was off by 0.33 eV on average (98% of their mean size), and too low in each. On the same structures the error was 0.26 eV (77%) in HSE06-D3(BJ), 0.21 eV (62%) in rev-vdW-DF2, 0.19 eV (57%) in RPBE. An apparent activation energy of sticking is only a rough measure of the saddle's energy from the gas. RPBE has no dispersion term, so can put a state that dispersion binds, as it does a large adsorbed molecule, far too high. The methods' agreement is therefore also counted without it."], "members": [{"member": "at an atom of a step's edge and a top atom bonded to it (bare Si and bare C)", "r²SCAN+rVV10": -0.83, "HSE06-D3(BJ)": -1.0, "rev-vdW-DF2": -0.73, "RPBE": -0.13, "ωB97M-V": -0.79}, {"member": "at an atom of a step's edge and the lower terrace's nearest (bare Si and bare C)", "r²SCAN+rVV10": -1.3, "HSE06-D3(BJ)": -1.66, "rev-vdW-DF2": -1.34, "RPBE": -0.66}, {"member": "at two neighbouring atoms of a step's edge (bare Si and bare Si)", "note": "Its own record lists a doubt. The program warned of one of its states in RPBE.", "r²SCAN+rVV10": -0.6, "HSE06-D3(BJ)": -0.86, "rev-vdW-DF2": -0.77, "RPBE": -0.18, "ωB97M-V": -0.64}], "agreement": {"margin": 0.03, "all methods but RPBE": {"on_each_member's_sign": {"agree": 3, "disagree": 0}, "on_each_pair's_order": {"agree": 2, "disagree": 1}}, "all methods": {"on_each_member's_sign": {"agree": 3, "disagree": 0}, "on_each_pair's_order": {"agree": 2, "disagree": 1}}, "HSE06-D3(BJ) against r²SCAN+rVV10": {"on_each_member's_sign": {"agree": 3, "disagree": 0}, "on_each_pair's_order": {"agree": 3, "disagree": 0}, "mean_difference": -0.263, "mean_absolute_difference_as_percent_of_the_mean_size": 28.9, "mean_absolute_difference_in_changes_between_members_as_percent_of_their_mean_size": 27.1}, "rev-vdW-DF2 against r²SCAN+rVV10": {"on_each_member's_sign": {"agree": 3, "disagree": 0}, "on_each_pair's_order": {"agree": 2, "disagree": 1}, "mean_difference": -0.0367, "mean_absolute_difference_as_percent_of_the_mean_size": 11.4, "mean_absolute_difference_in_changes_between_members_as_percent_of_their_mean_size": 38.6}, "ωB97M-V against r²SCAN+rVV10": {"on_each_member's_sign": {"agree": 2, "disagree": 0}, "on_each_pair's_order": {"agree": 1, "disagree": 0}, "mean_difference": 0.0, "mean_absolute_difference_as_percent_of_the_mean_size": 5.6, "mean_absolute_difference_in_changes_between_members_as_percent_of_their_mean_size": 34.8}, "RPBE against r²SCAN+rVV10": {"on_each_member's_sign": {"agree": 3, "disagree": 0}, "on_each_pair's_order": {"agree": 2, "disagree": 1}, "mean_difference": 0.587, "mean_absolute_difference_as_percent_of_the_mean_size": 64.5, "mean_absolute_difference_in_changes_between_members_as_percent_of_their_mean_size": 40.0}}}, {"quantity": "the reaction energy, in eV", "methods_and_checks": ["Plane-wave PAW DFT on slabs in the DFT code, with no zero-point terms. A learned potential proposed the structures, r²SCAN+rVV10 converged them, and any other method is a single point on those. This sort of step missed our check against measurements. Against 3 measured activation energies of hydrides' and HCl's sticking on Si(001) and Ge(001), with zero-point terms added and the lowest of our mechanisms for each, r²SCAN+rVV10 was off by 0.33 eV on average (98% of their mean size), and too low in each. On the same structures the error was 0.26 eV (77%) in HSE06-D3(BJ), 0.21 eV (62%) in rev-vdW-DF2, 0.19 eV (57%) in RPBE. An apparent activation energy of sticking is only a rough measure of the saddle's energy from the gas. RPBE has no dispersion term, so can put a state that dispersion binds, as it does a large adsorbed molecule, far too high. The methods' agreement is therefore also counted without it."], "members": [{"member": "at an atom of a step's edge and a top atom bonded to it (bare Si and bare C)", "r²SCAN+rVV10": -3.0, "HSE06-D3(BJ)": -3.21, "rev-vdW-DF2": -2.84, "RPBE": -2.23, "ωB97M-V": -3.08}, {"member": "at an atom of a step's edge and the lower terrace's nearest (bare Si and bare C)", "r²SCAN+rVV10": -3.62, "HSE06-D3(BJ)": -3.99, "rev-vdW-DF2": -3.56, "RPBE": -2.93}, {"member": "at two neighbouring atoms of a step's edge (bare Si and bare Si)", "note": "Its own record lists a doubt. The program warned of one of its states in RPBE.", "r²SCAN+rVV10": -3.18, "HSE06-D3(BJ)": -3.49, "rev-vdW-DF2": -3.16, "RPBE": -2.48, "ωB97M-V": -3.65}], "agreement": {"margin": 0.03, "all methods but RPBE": {"on_each_member's_sign": {"agree": 3, "disagree": 0}, "on_each_pair's_order": {"agree": 3, "disagree": 0}}, "all methods": {"on_each_member's_sign": {"agree": 3, "disagree": 0}, "on_each_pair's_order": {"agree": 3, "disagree": 0}}, "HSE06-D3(BJ) against r²SCAN+rVV10": {"on_each_member's_sign": {"agree": 3, "disagree": 0}, "on_each_pair's_order": {"agree": 3, "disagree": 0}, "mean_difference": -0.297, "mean_absolute_difference_as_percent_of_the_mean_size": 9.1, "mean_absolute_difference_in_changes_between_members_as_percent_of_their_mean_size": 25.8}, "rev-vdW-DF2 against r²SCAN+rVV10": {"on_each_member's_sign": {"agree": 3, "disagree": 0}, "on_each_pair's_order": {"agree": 3, "disagree": 0}, "mean_difference": 0.08, "mean_absolute_difference_as_percent_of_the_mean_size": 2.4, "mean_absolute_difference_in_changes_between_members_as_percent_of_their_mean_size": 22.6}, "ωB97M-V against r²SCAN+rVV10": {"on_each_member's_sign": {"agree": 2, "disagree": 0}, "on_each_pair's_order": {"agree": 1, "disagree": 0}, "mean_difference": -0.275, "mean_absolute_difference_as_percent_of_the_mean_size": 8.9, "mean_absolute_difference_in_changes_between_members_as_percent_of_their_mean_size": 216.7}, "RPBE against r²SCAN+rVV10": {"on_each_member's_sign": {"agree": 3, "disagree": 0}, "on_each_pair's_order": {"agree": 3, "disagree": 0}, "mean_difference": 0.72, "mean_absolute_difference_as_percent_of_the_mean_size": 22.0, "mean_absolute_difference_in_changes_between_members_as_percent_of_their_mean_size": 12.9}}}]}